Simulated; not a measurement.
{"series": "Binding of C₂H₇NO, to give Pd(II) with n × ethanolamine, at a net charge of +2", "what_changes": "the number of ligands, n", "about": "These values are gathered from the members' own records, and the series may have further members that aren't given here. A pair of members is compared in the methods that have both. The methods disagree on it if two put it in opposite orders, each by more than any stated margin, and it's otherwise too close to tell if one is within that margin. Signs are counted likewise. A percentage is null where the mean size is within the margin. Agreement between methods doesn't show that they're right.", "quantities": [{"quantity": "log₁₀ K of binding, with 12 outer waters", "methods_and_checks": ["Single points in def2-TZVPD and SMD water, with any CCSD(T) in a local approximation (DLPNO) and near its basis limit, on B3LYP-D4's structures and vibrations of the lowest forms that a learned potential proposed, at 25 °C. Any CCSD(T) has ωB97M-V's outer waters. All methods share their arrangements, which scatter by about 6 kJ/mol a solute, so small differences between members may be chance. Against 553 binding constants that were measured, or follow from measured constants, ωB97M-V's values with 12 outer waters were 2.5 powers of ten off on average (50% of their mean size), with a mean error of +1.8. The other methods' average misses were: PBE0-D3(BJ) 3.3, r²SCAN-D4 2.9, CCSD(T) 2.5 (on 131). Between like-charged cases that differ only in the ion or the ligand, the 2741 changes were off by 67% of their measured mean size, and 92% of the 1754 of a power of ten or more had the right sign. Within one oxidation state, the 2708 changes were off by 67% of their measured mean size, and 92% of the 1736 of a power of ten or more had the right sign. The check of ωB97M-V, whose marks were 2 powers of ten, 50% and 85%, was missed."], "members": [{"member": "n = 1", "note": "[Pd(H₂O)₄]²⁺ + C₂H₇NO ⇌ [Pd(C₂H₇NO)(H₂O)₂]²⁺ + 2 H₂O. Its record lists a doubt.", "ωB97M-V": 10.8, "PBE0-D3(BJ)": 11.6, "r²SCAN-D4": 10.9, "CCSD(T)": 12.9}, {"member": "n = 2", "note": "[Pd(C₂H₇NO)(H₂O)₂]²⁺ + C₂H₇NO ⇌ [Pd(C₂H₇NO)₂]²⁺ + 2 H₂O.", "ωB97M-V": 11.2, "PBE0-D3(BJ)": 11.7, "r²SCAN-D4": 10.4, "CCSD(T)": 13.0}], "agreement": {"margin": 0.5, "all methods": {"on_each_member's_sign": {"agree": 2, "disagree": 0}, "on_each_pair's_order": {"agree": 0, "disagree": 0, "too_close_to_tell": 1}}, "PBE0-D3(BJ) against ωB97M-V": {"on_each_member's_sign": {"agree": 2, "disagree": 0}, "on_each_pair's_order": {"agree": 0, "disagree": 0, "too_close_to_tell": 1}, "mean_difference": 0.65, "mean_absolute_difference_as_percent_of_the_mean_size": 5.9, "mean_absolute_difference_in_changes_between_members_as_percent_of_their_mean_size": null}, "r²SCAN-D4 against ωB97M-V": {"on_each_member's_sign": {"agree": 2, "disagree": 0}, "on_each_pair's_order": {"agree": 0, "disagree": 0, "too_close_to_tell": 1}, "mean_difference": -0.35, "mean_absolute_difference_as_percent_of_the_mean_size": 4.1, "mean_absolute_difference_in_changes_between_members_as_percent_of_their_mean_size": null}, "CCSD(T) against ωB97M-V": {"on_each_member's_sign": {"agree": 2, "disagree": 0}, "on_each_pair's_order": {"agree": 0, "disagree": 0, "too_close_to_tell": 1}, "mean_difference": 1.95, "mean_absolute_difference_as_percent_of_the_mean_size": 17.7, "mean_absolute_difference_in_changes_between_members_as_percent_of_their_mean_size": null}}}, {"quantity": "log₁₀ K of binding, with no outer waters", "methods_and_checks": ["Single points in def2-TZVPD and SMD water, with any CCSD(T) in a local approximation (DLPNO) and near its basis limit, on B3LYP-D4's structures and vibrations of the lowest forms that a learned potential proposed, at 25 °C. Each species' form was chosen by ωB97M-V, allowing for outer waters, and so needn't be its lowest without them, or in another method. Against 553 binding constants that were measured, or follow from measured constants, ωB97M-V's values with no outer waters were 9.3 powers of ten off on average (185% of their mean size), with a mean error of +9.3. The other methods' average misses were: PBE0-D3(BJ) 10.0, r²SCAN-D4 10.1, LC-ωPBE-D3(BJ) 10.4, CCSD(T) 9.1 (on 188). Between like-charged cases that differ only in the ion or the ligand, the 2741 changes were off by 121% of their measured mean size, and 93% of the 1754 of a power of ten or more had the right sign. Within one oxidation state, the 2708 changes were off by 120% of their measured mean size, and 93% of the 1736 of a power of ten or more had the right sign. The check of ωB97M-V, whose marks were 2 powers of ten, 50% and 85%, was missed."], "members": [{"member": "n = 1", "note": "[Pd(H₂O)₄]²⁺ + C₂H₇NO ⇌ [Pd(C₂H₇NO)(H₂O)₂]²⁺ + 2 H₂O. Its record lists a doubt.", "ωB97M-V": 17.1, "PBE0-D3(BJ)": 18.3, "r²SCAN-D4": 18.1, "LC-ωPBE-D3(BJ)": 18.6, "CCSD(T)": 19.2}, {"member": "n = 2", "note": "[Pd(C₂H₇NO)(H₂O)₂]²⁺ + C₂H₇NO ⇌ [Pd(C₂H₇NO)₂]²⁺ + 2 H₂O.", "ωB97M-V": 14.6, "PBE0-D3(BJ)": 15.8, "r²SCAN-D4": 15.6, "LC-ωPBE-D3(BJ)": 16.1, "CCSD(T)": 16.5}], "agreement": {"margin": 0.5, "all methods": {"on_each_member's_sign": {"agree": 2, "disagree": 0}, "on_each_pair's_order": {"agree": 1, "disagree": 0}}, "PBE0-D3(BJ) against ωB97M-V": {"on_each_member's_sign": {"agree": 2, "disagree": 0}, "on_each_pair's_order": {"agree": 1, "disagree": 0}, "mean_difference": 1.2, "mean_absolute_difference_as_percent_of_the_mean_size": 7.6, "mean_absolute_difference_in_changes_between_members_as_percent_of_their_mean_size": 0.0}, "r²SCAN-D4 against ωB97M-V": {"on_each_member's_sign": {"agree": 2, "disagree": 0}, "on_each_pair's_order": {"agree": 1, "disagree": 0}, "mean_difference": 1.0, "mean_absolute_difference_as_percent_of_the_mean_size": 6.3, "mean_absolute_difference_in_changes_between_members_as_percent_of_their_mean_size": 0.0}, "LC-ωPBE-D3(BJ) against ωB97M-V": {"on_each_member's_sign": {"agree": 2, "disagree": 0}, "on_each_pair's_order": {"agree": 1, "disagree": 0}, "mean_difference": 1.5, "mean_absolute_difference_as_percent_of_the_mean_size": 9.5, "mean_absolute_difference_in_changes_between_members_as_percent_of_their_mean_size": 0.0}, "CCSD(T) against ωB97M-V": {"on_each_member's_sign": {"agree": 2, "disagree": 0}, "on_each_pair's_order": {"agree": 1, "disagree": 0}, "mean_difference": 2.0, "mean_absolute_difference_as_percent_of_the_mean_size": 12.6, "mean_absolute_difference_in_changes_between_members_as_percent_of_their_mean_size": 8.0}}}, {"quantity": "the product's shortest bond from the centre to that ligand, in Å", "methods_and_checks": ["B3LYP-D4 in C-PCM water, with no outer waters. Each species' form was chosen by ωB97M-V, allowing for outer waters, and so needn't be its lowest without them, or in another method."], "members": [{"member": "n = 1", "note": "In [Pd(C₂H₇NO)(H₂O)₂]²⁺.", "B3LYP-D4": 2.014}, {"member": "n = 2", "note": "In [Pd(C₂H₇NO)₂]²⁺.", "B3LYP-D4": 2.026}]}]}